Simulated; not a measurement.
{"formula": "MnPt2O6", "space_group": "P-31m", "property": "band gap and magnetic moments under pressure", "method": {"name": "r²SCAN, from cells of slightly less and more volume with the shape and atoms relaxed, at 0 K", "program": "dft", "known_error": "In our tests of r²SCAN on nine mostly stiff crystals without moments, the gap's dE/d ln V was on average 1.0 eV from the measured one and its dE/dP 7 meV per GPa, though a soft crystal's error per GPa can be many times that, and those tests say nothing of a magnet's slopes."}, "notes": ["The slopes leave out spin–orbit coupling, which can change them.", "The remaining notes are on the crystal's structure and ground state.", "r²SCAN can choose the wrong magnetic order, or give one to a crystal that really has none."], "caution": "The crystal's structure or ground state is in some doubt; see the notes after the results.", "values": {"gap_slope_with_pressure_meV_per_GPa": 24.0, "gap_slope_with_log_volume_eV": -5.1, "least_direct_gap_slope_with_log_volume_eV": -4.67, "log_moment_slope_with_log_volume": 1.0, "hydrostatic_bulk_modulus_GPa": 213}, "structure": {"cell": {"a": 5.068, "c": 4.08}, "sites": [["Mn", "1a", 0, 0, 0], ["Pt", "2d", "1/3", "2/3", 0.5], ["O", "6k", 0.3317, 0, 0.24]], "relaxed_in": "r²SCAN", "starting_structure": "a calculated one from the Alexandria database"}, "ground_state": {"method": "r²SCAN", "program": "dft", "energy_above_hull_meV_per_atom": 150, "band_gap_eV": 0.34, "band_gap_with_spin_orbit_eV": 0.3, "magnetic_order": "antiferromagnetic"}, "notes_on_the_results": {"notes": ["With 1% less and more volume (steps of 0.01 in ln V), and the shape and atoms relaxed, in the same magnetic order, the pressure changes by +2.19 and −2.06 GPa, which is a bulk modulus of 213 GPa. Each 1% of volume changes a by 0.17% and c by 0.67%.", "The r²SCAN gap changes by +51 meV when squeezed and by −51 meV when stretched, so dE/d ln V is −5.10 eV and dE/dP is 24.0 meV per GPa.", "The least direct gap changes by +47 meV when squeezed and by −46 meV when stretched, so its dE/d ln V is −4.67 eV and its dE/dP is 21.9 meV per GPa.", "The integral of the spin density's size, which is 0.37 μB per atom, changes by −0.92% when squeezed and by +1.07% when stretched, so d ln m/d ln V is 1.00.", "The remaining notes are on the crystal's structure and ground state.", "A non-collinear magnetic order, of which none was calculated, is likely to be lower.", "Without a U, the gap in r²SCAN of a compound with moments on an open d shell can be several times too narrow."]}, "run_times": {"this_property": ["r²SCAN relaxation in a fixed cell, 7 runs (18 atoms, 245 k-points, spin-polarised): from 15 s (1 step) to 39 s (4 steps) on 16 vCPUs, summing to 3.4 min.", "r²SCAN single point with band energies, 3 runs (18 atoms, 245 k-points, bands at 54 k-points, spin-polarised): 15 to 20 s each on 16 vCPUs (AMD EPYC), summing to 52 s.", "Together these used 67 vCPU-minutes."]}}